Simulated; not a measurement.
{"title": "The residual resistivity of TaSi2 (C40) with a long-range order of 0.90", "composition, at.%": {"Ta": 33.3, "Si": 66.7}, "the perfect crystal": "TaSi2 (C40), P6_222 (180)", "series": ["The residual resistivity of TaSi2 (C40) as it loses its order", "The residual resistivity of silicides with a long-range order of about 0.9"], "method": "The Kubo–Greenwood formula, summed by our own script on the levels and velocities of plane-wave PAW DFT in VASP 6.6.1, in r²SCAN, PBEsol and LDA, all on structures that PBEsol relaxed at 400 eV on 2×2×2 k-points. Each method has one self-consistent run on each cell, on 8 other inequivalent k-points, at 400 eV, with a Gaussian smearing of 0.1 eV and the PBE PAW datasets Si and Ta. The runs have no spin, and no moments were tried. A periodic cell conducts perfectly by itself, so each one's conductivity, as a mean over directions, was summed with an added scattering rate η of 0.1 to 0.5 eV (a Lorentzian's half width), and fitted to 1/(ρ + aη) + cη. The result is the cells' mean ρ, and the extrapolation is our own. The atoms are at rest, so it leaves out phonons, as well as grain boundaries, surfaces, spin–orbit coupling and localisation beyond the cell.", "structures found by": "Three supercells of different shapes each had 63 Ta and 126 Si sites. In each, 4 random atoms of each element swapped places. The long-range order is 1 less the shares of each element's sites that hold the other, so that 0 is random. Each cell was shaken and relaxed on the learned potential PET-MAD, and PBEsol then relaxed its atoms and its cell. The disorder is frozen in, and wasn't annealed. We didn't calculate whether the crystal would hold so much, or would hold it in this form, so a real film may instead have other defects, clusters or a second phase.", "our tests": "We compared about 680 of our results with about 3 defects for each 100 sites, in PBEsol, with the dilute limit by another method and program, which they needn't match exactly. In hosts with ample carriers, about 530 defects with no spin gave a median of 0.99 times that limit, with four fifths between 0.78 and 1.22 times, and all between 0.3 and 2.5. Another 70 weak scatterers, whose limit is under 5 µΩ·cm, gave 0.8 to 2.3 times, and 34 that were run with spin 0.2 to 1.9. In semimetals and other hosts with few carriers, 46 gave 0.1 to 3.3 times. That leaves out the cases that we call unresolved and ten whose guests lay in another place, and no larger amount was compared. The functionals share these errors, so their spread is no bound on them.", "lab check": "This method narrowly passed its lab check on crystals. r²SCAN (or PBEsol, for three with moments) was off by a factor of 1.32 on average, where our limit for passing is 1.35, against the measured residual resistivities of 21 crystals with 2 to 26% of vacancies or solutes. It gave 0.6 to 1.3 times the measured value, but 3.5 times for one nitride whose perfect crystal is unstable. It put in the right order all ten pairs that differ only in amount, and whose measured values differ by over 20%. None had interstitials or exchanged atoms, and none was of NiAl, TiN, Ru, Mo, Rh or Ir.", "results": {"r²SCAN": {"the residual resistivity, in µΩ·cm": 140, "the same from each cell alone, µΩ·cm": [135, 149, 138], "the same from η of 0.2 to 0.6 eV, µΩ·cm": 146, "the same for the perfect crystal, which should give zero, µΩ·cm": 5.6, "states at the Fermi level, per eV and atom": 0.33, "the perfect crystal's states there": 0.34, "energy over the perfect crystal, eV per atom": 0.132}, "PBEsol": {"the residual resistivity, in µΩ·cm": 136, "the same from each cell alone, µΩ·cm": [130, 146, 133], "the same from η of 0.2 to 0.6 eV, µΩ·cm": 143, "the same for the perfect crystal, which should give zero, µΩ·cm": 6.5, "states at the Fermi level, per eV and atom": 0.36, "the perfect crystal's states there": 0.38, "energy over the perfect crystal, eV per atom": 0.124}, "LDA": {"the residual resistivity, in µΩ·cm": 138, "the same from each cell alone, µΩ·cm": [131, 148, 135], "the same from η of 0.2 to 0.6 eV, µΩ·cm": 144, "the same for the perfect crystal, which should give zero, µΩ·cm": 6.4, "states at the Fermi level, per eV and atom": 0.36, "the perfect crystal's states there": 0.37, "energy over the perfect crystal, eV per atom": 0.126}}, "the methods' range, as % of their mean": 3, "each element's rough share of the states at the Fermi level within the atoms' spheres, in r²SCAN, %": {"Ta": 81, "Si": 19}, "the relaxed cells, in PBEsol": {"density, g/cm³": 9.06, "the perfect crystal's density, g/cm³": 9.16, "swelling over the perfect crystal with as many sites, % by volume (unsure by 0.5 points or more)": 1.2, "the largest principal strain of any cell against the perfect crystal, at equal volumes, % (unsure by up to 2 points)": 0.7, "rms move of the atoms from their sites, Å": 0.12, "shortest and typical distance from an atom of the first element to the nearest of the second, Å": {"Ta–Ta": [2.6, 3.19], "Ta–Si": [2.48, 2.6], "Si–Si": [2.39, 2.55]}}, "the first cell": {"vectors, Å": [[-11.951, 4.117, 0.0], [2.392, 4.124, -13.231], [-7.182, -12.383, -6.621]], "atoms, Å": [["Si", -9.54, -1.32, -16.57], ["Si", -13.21, -0.68, -14.33], ["Si", -13.09, -4.79, -5.49], ["Si", -11.96, -2.85, -16.57], ["Si", -8.36, -3.47, -14.34], ["Si", -13.2, -7.61, -5.53], ["Si", -7.16, -5.45, -9.88], ["Si", -10.81, -4.76, -7.68], ["Si", -8.35, -4.77, -12.11], ["Si", -9.54, -6.95, -9.91], ["Si", -5.95, -7.58, -7.71], ["Si", -8.35, -7.57, -12.12], ["Si", -4.79, -1.36, -16.54], ["Si", -8.43, -0.67, -14.35], ["Si", -8.3, -4.8, -5.48], ["Si", -7.18, -2.83, -16.53], ["Si", -3.53, -3.48, -14.36], ["Si", -8.42, -7.6, -5.5], ["Si", -11.27, -1.74, -7.73], ["Si", -9.64, -1.48, -9.89], ["Si", -13.4, -0.53, -7.69], ["Si", -10.71, -0.66, -12.15], ["Si", -12.0, -2.81, -9.82], ["Si", -8.33, -3.47, -7.64], ["Si", -9.61, -1.37, -3.31], ["Si", -10.79, 3.46, -14.34], ["Si", -10.67, -0.69, -5.5], ["Si", -11.95, -2.84, -3.32], ["Si", -5.91, 0.57, -14.31], ["Si", -10.72, -3.39, -5.54], ["Si", -14.35, -1.36, -9.85], ["Si", -6.08, -4.77, -7.65], ["Si", -4.75, -6.9, -9.92], ["Si", -13.19, -3.53, -7.67], ["Si", -15.59, -3.48, -12.14], ["Si", -14.32, -1.34, -3.32], ["Si", -3.63, -0.72, -14.36], ["Si", -3.53, -4.78, -5.49], ["Si", -2.37, -2.83, -16.54], ["Si", -10.71, 0.66, -14.35], ["Si", -15.59, -3.5, -5.5], ["Si", -4.82, -1.33, -9.89], ["Si", -8.46, -0.73, -7.67], ["Si", -5.99, -0.71, -12.11], ["Si", -7.19, -2.83, -9.87], ["Si", -3.6, -3.42, -7.66], ["Si", -6.01, -3.51, -12.09], ["Si", -4.77, -1.33, -3.26], ["Si", -6.01, 3.1, -14.49], ["Si", -5.95, -0.63, -5.45], ["Si", -7.15, -2.85, -3.27], ["Si", -1.1, 0.67, -14.35], ["Si", -6.02, -3.46, -5.48], ["Si", -7.19, 2.79, -9.94], ["Si", -10.84, 3.48, -7.71], ["Si", -8.29, 3.53, -12.08], ["Si", -9.6, 1.3, -9.93], ["Si", -6.05, 0.71, -7.66], ["Si", -8.44, 0.65, -12.11], ["Si", -8.18, 2.38, -1.56], ["Si", -6.99, 2.64, -3.63], ["Si", -10.88, 3.54, -1.14], ["Si", -8.34, 3.44, -5.59], ["Si", -9.56, 1.29, -3.36], ["Si", -5.88, 0.57, -1.05], ["Si", -8.37, 0.65, -5.52], ["Si", -11.99, 2.83, -9.91], ["Si", -3.66, -0.63, -7.72], ["Si", -1.19, -0.77, -12.11], ["Si", -2.43, -2.83, -9.93], ["Si", -10.74, 0.74, -7.74], ["Si", -13.2, 0.63, -12.13], ["Si", -11.94, 2.8, -3.33], ["Si", -3.53, -0.76, -1.03], ["Si", -1.13, -0.64, -5.51], ["Si", -2.39, -2.8, -3.32], ["Si", -8.26, 4.77, -14.34], ["Si", -13.2, 0.69, -5.49], ["Si", -2.35, 2.81, -9.92], ["Si", -6.08, 3.44, -7.74], ["Si", -3.71, 3.49, -12.16], ["Si", -4.84, 1.3, -9.88], ["Si", -1.15, 0.68, -7.72], ["Si", -3.83, 0.54, -12.11], ["Si", -5.38, 2.28, -5.61], ["Si", -9.53, -9.6, -9.89], ["Si", -13.13, -8.89, -7.73], ["Si", -10.5, -8.82, -12.13], ["Si", -4.8, 1.3, -3.29], ["Si", -1.14, 0.67, -1.11], ["Si", -3.52, 0.63, -5.53], ["Si", -11.98, -5.49, -16.53], ["Si", -15.56, -4.84, -14.34], ["Si", -13.18, -4.94, -18.76], ["Si", -10.69, -7.58, -14.36], ["Si", -11.92, -5.46, -9.95], ["Si", -15.62, -4.78, -7.7], ["Si", -13.09, -4.79, -12.11], ["Si", -14.33, -6.98, -9.91], ["Si", -10.71, -7.6, -7.72], ["Si", -13.19, -7.57, -12.09], ["Si", -1.68, 1.72, -12.12], ["Si", -9.53, 6.92, -9.9], ["Si", -8.4, -8.91, -14.3], ["Si", 1.21, 3.5, -12.13], ["Si", -0.05, 1.45, -9.94], ["Si", -8.32, 4.79, -7.76], ["Si", -10.85, 4.81, -12.17], ["Si", -16.72, -5.47, -9.92], ["Si", -8.41, -8.9, -7.72], ["Si", -5.9, -8.92, -12.12], ["Si", -7.15, -11.07, -9.92], ["Si", -15.5, -7.54, -7.76], ["Si", -10.77, 4.76, -5.5], ["Si", -14.33, -1.32, -16.58], ["Si", -5.97, -4.8, -14.33], ["Si", -5.93, -8.91, -5.53], ["Si", -4.8, -6.93, -16.59], ["Si", -13.07, -3.49, -14.32], ["Si", -15.62, -3.48, -18.77], ["Si", -7.17, -5.45, -16.54], ["Si", -10.8, -4.78, -14.34], ["Si", -8.31, -4.79, -18.74], ["Si", -9.55, -6.92, -16.53], ["Si", -5.9, -7.6, -14.34], ["Si", -1.21, 4.72, -12.09], ["Ta", -15.55, -6.25, -5.54], ["Ta", -10.78, -2.04, -14.43], ["Ta", -9.57, -4.13, -16.56], ["Ta", -10.73, -6.2, -12.16], ["Ta", -8.37, -6.2, -7.68], ["Ta", -7.15, -8.27, -9.92], ["Ta", -10.74, -6.18, -5.51], ["Ta", -5.99, -2.1, -14.34], ["Ta", -4.78, -4.14, -16.56], ["Ta", -13.16, -2.07, -12.07], ["Ta", -9.51, -4.2, -9.82], ["Ta", -10.72, -3.36, -12.05], ["Ta", -13.09, -2.03, -5.55], ["Ta", -8.41, 2.02, -14.32], ["Ta", -7.16, -0.03, -16.52], ["Ta", -6.03, -6.22, -12.12], ["Ta", -3.62, -6.18, -7.67], ["Ta", -14.35, -4.18, -9.89], ["Ta", -3.65, -4.88, -12.09], ["Ta", -5.95, -6.2, -5.49], ["Ta", -13.13, 2.05, -14.35], ["Ta", -11.94, -0.02, -16.55], ["Ta", -8.31, -2.06, -12.12], ["Ta", -5.99, -2.03, -7.67], ["Ta", -4.82, -4.11, -9.79], ["Ta", -8.34, -2.08, -5.44], ["Ta", -3.51, 1.97, -14.28], ["Ta", -4.77, -4.16, -3.3], ["Ta", -10.77, 2.08, -12.12], ["Ta", -8.42, 2.01, -7.76], ["Ta", -7.23, -0.04, -9.89], ["Ta", -10.76, 2.05, -5.52], ["Ta", -7.18, -0.01, -3.25], ["Ta", -3.62, -2.08, -12.14], ["Ta", -1.23, -2.02, -7.71], ["Ta", -11.99, -0.02, -9.87], ["Ta", -3.6, -2.03, -5.49], ["Ta", -13.11, 2.06, -1.16], ["Ta", -11.94, 0.0, -3.29], ["Ta", -6.01, 2.01, -12.13], ["Ta", -3.6, 2.09, -7.69], ["Ta", -2.43, 0.02, -9.94], ["Ta", -10.77, -10.36, -7.69], ["Ta", -2.39, 0.01, -3.3], ["Ta", -8.51, 6.24, -12.22], ["Ta", -13.12, -6.24, -14.27], ["Ta", -4.73, 4.07, -9.92], ["Ta", -7.11, 5.51, -10.1], ["Ta", -6.02, 4.93, -12.81], ["Ta", -15.52, -6.22, -12.12], ["Ta", -13.14, -6.19, -7.72], ["Ta", -11.91, -8.3, -9.96], ["Ta", 1.19, 2.07, -7.7], ["Ta", -9.63, 4.15, -9.91], ["Ta", -1.14, 2.07, -5.49], ["Ta", -5.99, -10.29, -7.72], ["Ta", -9.52, 4.05, -3.31], ["Ta", -5.99, -6.18, -18.76], ["Ta", -15.52, -2.12, -14.43], ["Ta", -14.36, -4.09, -16.54], ["Ta", -10.67, -6.19, -18.72], ["Ta", -8.35, -6.19, -14.34], ["Ta", -7.16, -8.25, -16.49]]}, "run_times": ["relaxations with the learned potential PET-MAD, and not DFT, 4 runs (189 atoms): 24 to 46 s each on 4 vCPUs (AMD EPYC).", "PBEsol relaxation, in VASP, 4 runs (189 atoms): 572 to 1,552 s each on 32 vCPUs (AMD EPYC).", "r²SCAN single point with optical matrix elements, in VASP, 6 runs (189 atoms): 720 to 1,767 s each on 32 vCPUs (AMD EPYC, Intel Xeon).", "PBEsol single point with optical matrix elements, in VASP, 6 runs (189 atoms): 645 to 1,079 s each on 32 vCPUs (AMD EPYC).", "LDA single point with optical matrix elements, in VASP, 6 runs (189 atoms): 463 to 1,796 s each on 32 vCPUs (AMD EPYC)."]}